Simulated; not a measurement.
{"formula": "FeMoO4F", "space_group": "C2/c", "property": "effective masses", "method": {"name": "r²SCAN+U without spin–orbit coupling or phonons, as the bare bands' conductivity masses, averaged over each edge's carriers at 300 K", "program": "The DFT code and BoltzTraP2 26.3.1"}, "notes": ["A carrier's mass is the harmonic mean over directions.", "The distance to the next band is the least at one k-point, among the states within 0.1 eV of the edge.", "The moments are held in their order, which a real crystal may have lost at 300 K. Another order, even of nearly the same energy, can halve or double a heavy mass.", "Values are capped at 50 mₑ. A heavier mass is only rough, and the interpolation's noise can make it far too light.", "These masses can depend strongly on the U, and with the same U two codes differed by a quarter in one of our tests. Real carriers in such a crystal may hop as small polarons, which are left out.", "The remaining notes are on the crystal's structure and ground state.", "In our tests on oxides, the gap in r²SCAN with a U missed measured ones by 0.5 eV on average, and was about as often too wide as too narrow.", "r²SCAN+U can choose the wrong magnetic order, or give one to a crystal that really has none."], "caution": "Some of these results are doubtful; see the notes after them.", "structure": {"cell": {"a": 7.897, "b": 7.713, "c": 7.639, "beta": 119.96}, "sites": [["Fe", "4a", 0, 0, 0], ["Mo", "4e", 0, 0.3851, 0.25], ["O", "8f", 0.0193, 0.2504, 0.4459], ["O", "8f", 0.2113, 0.4843, 0.8446], ["F", "4e", 0, 0.9419, 0.25]], "relaxed_in": "r²SCAN+U (U = 2.5 eV on Fe and 2.7 eV on Mo)", "starting_structure": "a calculated one from the Open Quantum Materials Database"}, "values": {"electron_mass_mₑ": 5.9, "electron_masses_by_direction_mₑ": {"along [101]": 3.8, "along b": 4.2, "at 3° from [10−1]": "over 50"}, "electron_density_of_states_mass_mₑ": 6.5, "effective_density_of_conduction_states_at_300_K_per_cm3": 4.2e+20, "distance_to_the_next_conduction_band_of_its_spin_eV": 0.0, "hole_mass_mₑ": 5.2, "hole_masses_by_direction_mₑ": {"at 7° from the normal to the bc plane": 2.6, "along b": 6.5, "at 7° from c": 22}, "hole_density_of_states_mass_mₑ": 8.2, "effective_density_of_valence_states_at_300_K_per_cm3": 5.9e+20, "distance_to_the_next_valence_band_of_its_spin_eV": 0.0}, "ground_state": {"method": "r²SCAN+U", "program": "dft", "energy_above_hull_meV_per_atom": 3, "magnetic_order": "antiferromagnetic"}, "notes_on_the_results": {"notes": ["Electrons: 3.82 mₑ along [101], 4.24 along b and 65 at 3° from [10−1], with a harmonic mean of 5.85. Their density-of-states mass, with all bands and valleys, is 6.54 mₑ. At the edge's own wavevector, the next band of its spin lies 0.07 eV higher. Among the states within 0.1 eV of the edge, that vertical distance falls to zero.", "The magnetic cell is twice as large as the crystal's primitive cell. That folds the bands, so the next band can be the same one, brought from another wavevector.", "The remaining notes are on the crystal's structure and ground state.", "The crystal's relaxation began in space group P-1 with 14 atoms in the primitive cell, and ended within 0.03 Å of the higher symmetry of space group C2/c."], "on_the_method": {"known_error": "We have no test on magnets or on bands as narrow as its electrons' and holes', whose masses depend strongly on the functional and the U, and whose real carriers often hop as small polarons."}}, "run_times": {"this_property": ["r²SCAN+U single point with band energies, 7 runs (28 atoms, 90 k-points, spin-polarised): from 22 s (bands at 1 k-point) to 2.5 min (bands at 282 k-points) on 16 vCPUs (AMD EPYC), summing to 10 min.", "BoltzTraP2, band interpolation and Boltzmann transport (28 atoms, 24 bands, 630 irreducible k-points): 21 s on 4 vCPUs (AMD EPYC).", "Together these used 2.8 vCPU-hours."]}}